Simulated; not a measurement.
{"formula": "C15H12ClN5O", "space_group": "P2_1", "property": "electric field gradients and quadrupole couplings", "method": {"name": "r²SCAN+rVV10", "program": "dft", "known_error": "In our tests on 74 crystals, 83 quadrupole couplings of various elements lay typically 10% from the measured ones, and within 25% four times in five, though small ones can be far off."}, "notes": ["The gradients are for atoms at rest. Vzz is the tensor's principal value of largest size. A coupling is the size of eQVzz/h, for the isotope's tabulated quadrupole moment Q (Stone, IAEA, INDC(NDS)-0833, 2021). A site's number counts its element's sites in the structure's order.", "Our tests had no ²H, and no ¹⁴N in a molecule. Where water or a CH₃, NH₃ or NH₄ group turns, a measured coupling is an average, and can be far smaller.", "The remaining notes are on the crystal's structure and ground state.", "In a crystal of molecules, the gap in r²SCAN+rVV10 was typically 35 to 45% narrower than by G₀W₀ in our tests."], "structure": {"cell": {"a": 4.598, "b": 11.402, "c": 13.06, "beta": 95.18}, "sites": [["C", "2a", 0.0115, 0, 0.4704], ["C", "2a", 0.0019, 0.8729, 0.8362], ["C", "2a", 0.0301, 0.631, 0.6742], ["C", "2a", 0.0903, 0.0312, 0.3744], ["C", "2a", 0.1371, 0.3188, 0.0735], ["C", "2a", 0.1869, 0.5676, 0.4792], ["C", "2a", 0.2261, 0.7, 0.626], ["C", "2a", 0.2728, 0.5299, 0.3797], ["C", "2a", 0.2744, 0.7843, 0.0648], ["C", "2a", 0.3016, 0.668, 0.5293], ["C", "2a", 0.2741, 0.2866, 0.7829], ["C", "2a", 0.349, 0.8925, 0.1095], ["C", "2a", 0.3501, 0.1797, 0.8273], ["C", "2a", 0.4201, 0.6797, 0.0947], ["C", "2a", 0.4216, 0.391, 0.8144], ["H", "2a", 0.0254, 0.1542, 0.2494], ["H", "2a", 0.0982, 0.9213, 0.5083], ["H", "2a", 0.0945, 0.2913, 0.7232], ["H", "2a", 0.2229, 0.3894, 0.0282], ["H", "2a", 0.2428, 0.977, 0.3368], ["H", "2a", 0.238, 0.9731, 0.0851], ["H", "2a", 0.2355, 0.0996, 0.8043], ["H", "2a", 0.3208, 0.263, 0.1003], ["H", "2a", 0.3163, 0.7788, 0.6627], ["H", "2a", 0.4072, 0.4278, 0.2218], ["H", "2a", 0.3498, 0.4728, 0.7783], ["H", "2a", 0.493, 0.5501, 0.3594], ["O", "2a", 0.2656, 0.8675, 0.8291], ["N", "2a", 0.0708, 0.7499, 0.9889], ["N", "2a", 0.0922, 0.6334, 0.9721], ["N", "2a", 0.0894, 0.4708, 0.3203], ["N", "2a", 0.189, 0.4267, 0.2333], ["N", "2a", 0.2987, 0.5902, 0.0351], ["Cl", "2a", 0.4637, 0.2586, 0.5317]], "relaxed_in": "r²SCAN+rVV10", "starting_structure": "a measured one from the Crystallography Open Database"}, "values": {"sites": {"C1": {"Vzz_1e21_V_per_m2": 3.07, "asymmetry": 0.26}, "C2": {"Vzz_1e21_V_per_m2": 3.43, "asymmetry": 0.52}, "C3": {"Vzz_1e21_V_per_m2": 3.06, "asymmetry": 0.12}, "C4": {"Vzz_1e21_V_per_m2": 2.95, "asymmetry": 0.07}, "C5": {"Vzz_1e21_V_per_m2": 3.33, "asymmetry": 0.47}, "C6": {"Vzz_1e21_V_per_m2": 2.02, "asymmetry": 0.38}, "C7": {"Vzz_1e21_V_per_m2": 2.65, "asymmetry": 0.28}, "C8": {"Vzz_1e21_V_per_m2": 2.55, "asymmetry": 0.36}, "C9": {"Vzz_1e21_V_per_m2": -2.68, "asymmetry": 0.05}, "C10": {"Vzz_1e21_V_per_m2": -3.47, "asymmetry": 0.73}, "C11": {"Vzz_1e21_V_per_m2": 2.71, "asymmetry": 0.11}, "C12": {"Vzz_1e21_V_per_m2": 2.46, "asymmetry": 0.47}, "C13": {"Vzz_1e21_V_per_m2": 2.65, "asymmetry": 0.27}, "C14": {"Vzz_1e21_V_per_m2": -2.02, "asymmetry": 0.51}, "C15": {"Vzz_1e21_V_per_m2": 2.94, "asymmetry": 0.07}, "H1": {"Vzz_1e21_V_per_m2": 2.88, "asymmetry": 0.06, "isotope": "2H", "quadrupole_coupling_size_MHz": 0.199, "highest_NQR_line_MHz": 0.152}, "H2": {"Vzz_1e21_V_per_m2": 2.86, "asymmetry": 0.05, "isotope": "2H", "quadrupole_coupling_size_MHz": 0.198, "highest_NQR_line_MHz": 0.151}, "H3": {"Vzz_1e21_V_per_m2": 2.88, "asymmetry": 0.06, "isotope": "2H", "quadrupole_coupling_size_MHz": 0.199, "highest_NQR_line_MHz": 0.152}, "H4": {"Vzz_1e21_V_per_m2": 2.51, "asymmetry": 0.07, "isotope": "2H", "quadrupole_coupling_size_MHz": 0.173, "highest_NQR_line_MHz": 0.133}, "H5": {"Vzz_1e21_V_per_m2": 2.86, "asymmetry": 0.06, "isotope": "2H", "quadrupole_coupling_size_MHz": 0.198, "highest_NQR_line_MHz": 0.151}, "H6": {"Vzz_1e21_V_per_m2": 2.76, "asymmetry": 0.08, "isotope": "2H", "quadrupole_coupling_size_MHz": 0.191, "highest_NQR_line_MHz": 0.147}, "H7": {"Vzz_1e21_V_per_m2": 2.88, "asymmetry": 0.05, "isotope": "2H", "quadrupole_coupling_size_MHz": 0.199, "highest_NQR_line_MHz": 0.152}, "H8": {"Vzz_1e21_V_per_m2": 2.69, "asymmetry": 0.08, "isotope": "2H", "quadrupole_coupling_size_MHz": 0.186, "highest_NQR_line_MHz": 0.143}, "H9": {"Vzz_1e21_V_per_m2": 2.86, "asymmetry": 0.07, "isotope": "2H", "quadrupole_coupling_size_MHz": 0.198, "highest_NQR_line_MHz": 0.151}, "H10": {"Vzz_1e21_V_per_m2": 2.86, "asymmetry": 0.23, "isotope": "2H", "quadrupole_coupling_size_MHz": 0.197, "highest_NQR_line_MHz": 0.159}, "H11": {"Vzz_1e21_V_per_m2": 2.87, "asymmetry": 0.06, "isotope": "2H", "quadrupole_coupling_size_MHz": 0.198, "highest_NQR_line_MHz": 0.152}, "H12": {"Vzz_1e21_V_per_m2": 2.62, "asymmetry": 0.09, "isotope": "2H", "quadrupole_coupling_size_MHz": 0.181, "highest_NQR_line_MHz": 0.14}, "O": {"Vzz_1e21_V_per_m2": -14.8, "asymmetry": 0.28, "isotope": "17O", "quadrupole_coupling_size_MHz": 9.16, "highest_NQR_line_MHz": 2.71}, "N1": {"Vzz_1e21_V_per_m2": -7.23, "asymmetry": 0.38, "isotope": "14N", "quadrupole_coupling_size_MHz": 3.57, "highest_NQR_line_MHz": 3.02}, "N2": {"Vzz_1e21_V_per_m2": -9.2, "asymmetry": 0.62, "isotope": "14N", "quadrupole_coupling_size_MHz": 4.55, "highest_NQR_line_MHz": 4.11}, "N3": {"Vzz_1e21_V_per_m2": -11.0, "asymmetry": 0.33, "isotope": "14N", "quadrupole_coupling_size_MHz": 5.42, "highest_NQR_line_MHz": 4.51}, "N4": {"Vzz_1e21_V_per_m2": -8.09, "asymmetry": 0.72, "isotope": "14N", "quadrupole_coupling_size_MHz": 4.0, "highest_NQR_line_MHz": 3.71}, "N5": {"Vzz_1e21_V_per_m2": -8.97, "asymmetry": 0.28, "isotope": "14N", "quadrupole_coupling_size_MHz": 4.43, "highest_NQR_line_MHz": 3.64}, "Cl": {"Vzz_1e21_V_per_m2": 34.8, "asymmetry": 0.14, "Vzz_axis": "towards a neighbouring C", "isotope": "35Cl", "quadrupole_coupling_size_MHz": 68.7, "highest_NQR_line_MHz": 34.5}}}, "ground_state": {"method": "r²SCAN+rVV10", "program": "dft", "energy_above_hull_meV_per_atom": 305, "magnetic_order": "none"}, "notes_on_the_results": {"notes": ["Among the atoms of Cl, Vzz lies along 2 different directions.", "By Löwdin's projections, Cl's p orbital along the axis of Vzz holds 1.28 electrons, and the two across it 1.93 each on average. These counts move charge from anions to cations, so they compare only between sites with like neighbours, and to about 0.03 electron. In our tests such counts followed large changes of a gradient, but not always those of about 10%.", "The remaining notes are on the crystal's structure and ground state.", "Its volume ends 6% smaller than in the measured structure from which it began. The calculation leaves out thermal and zero-point expansion."]}, "run_times": {"this_property": ["r²SCAN+rVV10 single point with electric field gradients (68 atoms, 56 k-points): 30 s on 16 vCPUs (AMD EPYC).", "r²SCAN+rVV10 single point (68 atoms, 56 k-points): 50 s on 16 vCPUs (AMD EPYC).", "Together these used 21 vCPU-minutes."]}}